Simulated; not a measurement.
{"formula": "LaYPd2Ga2", "space_group": "P-3m1", "property": "vacancy", "of": {"defect": "Y vacancy", "charge": 0}, "method": {"name": "r²SCAN supercell, relaxed in a fixed cell", "program": "dft", "known_error": "In 25 pure metals the vacancy's energy was 0.3 eV from the measured one on average and up to 1.1 eV off; no alloy or metallic compound was checked, and of magnetic compounds only two oxides, whose O vacancies were 0.3 and 0.9 eV too high."}, "notes": ["It is in a supercell of 54 atoms that repeats every 10.7 Å.", "In the compound the chemical potential of Y is at most its element's, and wherever it is lower, the vacancy costs less by as much."], "structure": {"cell": {"a": 4.497, "c": 7.313}, "sites": [["La", "1a", 0, 0, 0], ["Y", "1b", 0, 0, 0.5], ["Pd", "2d", "1/3", "2/3", 0.2807], ["Ga", "2d", "1/3", "2/3", 0.7205]], "relaxed_in": "r²SCAN", "starting_structure": "a calculated one from the Alexandria database"}, "values": {"formation_energy_with_its_atom_put_in_its_element_eV": 3.02, "the_same_with_no_atom_moved_eV": 3.55, "element_as": "hcp Y (space group P6_3/mmc, ferromagnetic in r²SCAN, unlike the real metal; the moments lower that metal by about 40 meV per Y atom)", "change_of_net_moment_muB": 0.0}, "ground_state": {"method": "r²SCAN", "program": "dft", "energy_above_hull_meV_per_atom": 32, "magnetic_order": "none"}, "notes_on_the_results": {"notes": ["Relaxing moves the nearest atoms: 6 Pd by 0.04 Å inwards; 6 Ga by 0.25 Å inwards; 2 La by 0.22 Å inwards. The distances that shorten by 0.4 Å or more, to under 3.6 Å, are 6 Ga–Pd from 3.22 to 2.77 Å and 6 Ga–Ga from 4.14 to 3.57 Å.", "A learned potential (PET-OMat) gave DFT its first guess, and found no other low minimum by pushing the atoms around this vacancy. From the undistorted crystal, DFT reached the same energy."]}, "run_times": {"this_property": ["The learned potential PET-OMat, relaxations of a supercell with a vacancy (53 atoms, 1 defect position): 38 s on 16 vCPUs (AMD EPYC).", "r²SCAN relaxation in a fixed cell, 3 runs (3×3×3 k-mesh): from 24 s (53 atoms, 5 steps) to 1.8 min (53 atoms, 6 steps) on 16 vCPUs, summing to 3.6 min.", "r²SCAN single point, 7 runs: from 29 s (53 atoms, 3×3×3 k-mesh, spin-polarised) to 88 s (53 atoms, 175 k-points) on 16 vCPUs, summing to 6.2 min.", "r²SCAN single point (6 atoms, 243 k-points): 11 s on 4 vCPUs (Intel Xeon).", "Together these used 2.8 vCPU-hours.", "Its runs, timed or not, include those on the perfect crystal, but not any shared ones behind its element's energy."]}}